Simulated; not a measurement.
{"series": "Capture at the (+3/+2) level of interstitial Ni, in several hosts", "what_changes": "the host", "about": "These values are gathered from the members' own records, and the series may have further members that aren't given here. A pair of members is compared in the methods that have both. The methods disagree on it if two put it in opposite orders, each by more than any stated margin, and it's otherwise too close to tell if one is within that margin. Signs are counted likewise. A percentage is null where the mean size is within the margin. Agreement between methods doesn't show that they're right.", "quantities": [{"quantity": "the level above the valence band, in eV", "methods_and_checks": ["DFT, in supercells of 120 to 224 sites, with the screened hybrid HSE06, r²SCAN with 1/ε∞ of exact exchange (DD-r²SCAN), the middle-range hybrid HISS and plain r²SCAN. Each has its own band edges and its own curves, along the line between the two charges' minima. A small v is a vacancy. HSE06's levels passed their lab check, missing 55 measured ones, mostly in Si, Ge and GaN, by 0.13 eV on average (10% of the gap), while HISS's and r²SCAN's failed it. HSE06's differences within a host missed by 0.14 eV, nearly their own mean size, its only three in oxides were about 0.4 eV too shallow, and no gate oxide or silicon nitride was checked."], "members": [{"member": "Ni_i in monoclinic HfO₂", "note": "Its own record has further notes.", "HSE06": 0.5, "DD-r²SCAN": 1.07, "HISS": 0.8, "r²SCAN": 0.04}, {"member": "Ni_i in α-Al₂O₃", "note": "Its own record has further notes.", "HSE06": 0.57, "DD-r²SCAN": 1.07, "HISS": 0.92, "r²SCAN": 0.2}], "agreement": {"margin": 0.03, "all methods": {"on_each_member's_sign": {"agree": 2, "disagree": 0}, "on_each_pair's_order": {"agree": 0, "disagree": 0, "too_close_to_tell": 1}}, "DD-r²SCAN against HSE06": {"on_each_member's_sign": {"agree": 2, "disagree": 0}, "on_each_pair's_order": {"agree": 0, "disagree": 0, "too_close_to_tell": 1}, "mean_difference": 0.535, "mean_absolute_difference_as_percent_of_the_mean_size": 100.0, "mean_absolute_difference_in_changes_between_members_as_percent_of_their_mean_size": 100.0}, "HISS against HSE06": {"on_each_member's_sign": {"agree": 2, "disagree": 0}, "on_each_pair's_order": {"agree": 1, "disagree": 0}, "mean_difference": 0.325, "mean_absolute_difference_as_percent_of_the_mean_size": 60.7, "mean_absolute_difference_in_changes_between_members_as_percent_of_their_mean_size": 71.4}, "r²SCAN against HSE06": {"on_each_member's_sign": {"agree": 2, "disagree": 0}, "on_each_pair's_order": {"agree": 1, "disagree": 0}, "mean_difference": -0.415, "mean_absolute_difference_as_percent_of_the_mean_size": 77.6, "mean_absolute_difference_in_changes_between_members_as_percent_of_their_mean_size": 128.6}}}, {"quantity": "the mean of the two charges' relaxation energies, in eV", "methods_and_checks": ["DFT, in supercells of 120 to 224 sites, with the screened hybrid HSE06, r²SCAN with 1/ε∞ of exact exchange (DD-r²SCAN), the middle-range hybrid HISS and plain r²SCAN. Each has its own band edges and its own curves, along the line between the two charges' minima. A small v is a vacancy. These missed their lab check: 20 in HSE06, mostly in GaN, were too large by 0.17 eV on average (53% of their mean), as an offset and not a factor, though changes within a host were good to 28%."], "members": [{"member": "Ni_i in monoclinic HfO₂", "note": "Its own record has further notes. r²SCAN's rests on an extended curve.", "HSE06": 0.9, "DD-r²SCAN": 0.9, "HISS": 0.93, "r²SCAN": 0.84}, {"member": "Ni_i in α-Al₂O₃", "note": "Its own record has further notes. r²SCAN's rests on an extended curve.", "HSE06": 1.42, "DD-r²SCAN": 1.54, "HISS": 1.57, "r²SCAN": 1.26}], "agreement": {"margin": 0.03, "all methods": {"on_each_member's_sign": {"agree": 2, "disagree": 0}, "on_each_pair's_order": {"agree": 1, "disagree": 0}}, "DD-r²SCAN against HSE06": {"on_each_member's_sign": {"agree": 2, "disagree": 0}, "on_each_pair's_order": {"agree": 1, "disagree": 0}, "mean_difference": 0.06, "mean_absolute_difference_as_percent_of_the_mean_size": 5.2, "mean_absolute_difference_in_changes_between_members_as_percent_of_their_mean_size": 23.1}, "HISS against HSE06": {"on_each_member's_sign": {"agree": 2, "disagree": 0}, "on_each_pair's_order": {"agree": 1, "disagree": 0}, "mean_difference": 0.09, "mean_absolute_difference_as_percent_of_the_mean_size": 7.8, "mean_absolute_difference_in_changes_between_members_as_percent_of_their_mean_size": 23.1}, "r²SCAN against HSE06": {"on_each_member's_sign": {"agree": 2, "disagree": 0}, "on_each_pair's_order": {"agree": 1, "disagree": 0}, "mean_difference": -0.11, "mean_absolute_difference_as_percent_of_the_mean_size": 9.5, "mean_absolute_difference_in_changes_between_members_as_percent_of_their_mean_size": 19.2}}}, {"quantity": "the classical barrier to capturing a hole, in eV, where the level is in the gap and the curves give one under 2.5", "methods_and_checks": ["DFT, in supercells of 120 to 224 sites, with the screened hybrid HSE06, r²SCAN with 1/ε∞ of exact exchange (DD-r²SCAN), the middle-range hybrid HISS and plain r²SCAN. Each has its own band edges and its own curves, along the line between the two charges' minima. A small v is a vacancy. These missed their lab check: half of 16 in HSE06 were 0.12 to 2.3 eV where the measured activation energy is under 0.09, so a high one doesn't show that the real capture is slow."], "members": [{"member": "Ni_i in monoclinic HfO₂", "note": "Its own record has further notes. r²SCAN's rests on an extended curve.", "HSE06": 0.04, "DD-r²SCAN": 0.02, "HISS": 0.0}, {"member": "Ni_i in α-Al₂O₃", "note": "Its own record has further notes. DD-r²SCAN's and HISS's rest on an extended curve.", "DD-r²SCAN": 0.03, "HISS": 0.06}]}]}